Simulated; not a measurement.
{"formula": "As2Se2S", "space_group": "C2/m", "property": "point defect", "of": {"defect": "F on S's site"}, "method": {"name": "HSE06 supercell at one k-point, with the atoms held where r²SCAN+rVV10 left them after a search in PBEsol, and corrected for its size", "program": "VASP 6.6.1, with our DFT code for the band gap and the permittivities, and pydefect 0.10.1 for the correction", "known_error": "Twenty donors' levels were 0.13 eV from measured ones on average, but the eight deeper than 0.1 eV were 0.3 off and the worst 1.2."}, "notes": ["Charges from +1 to −1 were calculated, in a supercell of 50 atoms whose images lie 9.5 Å apart. There, at one mean-value k-point, away from Γ, VASP relaxed eleven defect structures with PBEsol, and then, with r²SCAN+rVV10, the best at each charge that the defect held. A relaxation stops, often at its first step in the second functional, once it is predicted to gain under 4 meV more in the first or 8 meV in the second, and that gain is counted. One that runs out of steps may have up to 50 meV left. The size correction (after Kumagai and Oba) uses a static permittivity of 11 to 180 by axis.", "Only the nearest neighbours are listed, so longer bonds may be left out."], "caution": "Some of these results are doubtful; see the notes after them.", "values": {"host_band_gap_eV": 1.11, "stable_charges": [1, -1], "transition_levels": [{"charges": "+1/-1", "above_valence_band_eV": 0.77, "below_conduction_band_eV": 0.34}]}, "structure": {"cell": {"a": 13.73, "b": 3.672, "c": 9.455, "beta": 95.85}, "sites": [["As", "4i", 0.1076, 0, 0.4223], ["As", "4i", 0.2938, 0, 0.8689], ["Se", "4i", 0.2672, 0, 0.3302], ["Se", "4i", 0.4758, 0, 0.7204], ["S", "4i", 0.1431, 0, 0.9568]], "relaxed_in": "r²SCAN+rVV10", "starting_structure": "a calculated one, made by putting other elements into a structure from the Materials Project or the Crystallography Open Database and relaxing it with the learned potential PET-OMat"}, "ground_state": {"method": "r²SCAN+rVV10", "program": "our DFT code", "energy_above_hull_meV_per_atom": 36, "magnetic_order": "none"}, "notes_on_the_results": {"notes": ["VASP then ran HSE06 on three of the defect's structures and on the perfect cell, with the atoms held. Those are the states that were stable in r²SCAN or might become so, and the hybrid hasn't tested any other charge. The valence-band top is the perfect cell's highest level, moved by r²SCAN's step from its k-point to the true top, and the gap of 1.1 eV is HSE06's by our DFT code.", "As the Fermi level rises through the gap, the defect's charge goes from +1 to −1. (+1/−1) lies 0.77 eV above the valence-band top and 0.34 eV below the conduction-band bottom. It takes more than one electron at once (negative U), and there the charge 0 lies 0.34 eV higher by a hydrogen-like estimate.", "Counting from the valence-band top, the study from r²SCAN+rVV10's energies, in the same gap, has (+1/−1) at 0.74 eV.", "At a charge of +1, it has 1 As at 1.84 Å, where S had 3 As at 2.31 to 2.56 Å (of which 2 As are now 2.77 Å away), and lies 0.5 Å off the site. At a charge of −1, it has 2 As at 1.84 to 2.72 Å, where S had 3 As at 2.31 to 2.56 Å (of which 1 As is now 2.83 Å away), and lies 0.6 Å off the site.", "At a charge of −1 at least one starting structure didn't settle, or rearranged the whole cell, and is left out.", "The remaining notes are on the crystal's structure and ground state.", "Another structure of this formula, one from our own calculations in space group P1, whose strongest bonds, judged by their lengths, form layers, lies 34 meV per atom below the crystal.", "At its size, the gap in r²SCAN+rVV10 is typically 20 to 40% too narrow, by our tests, and can be under half the real one."]}, "run_times": {"this_property": ["Our DFT code, r²SCAN single point, 2 runs (10 atoms): 9 s (40 k-points) and 16 s (160 k-points) on 4 vCPUs (AMD EPYC).", "Our DFT code, r²SCAN single point with band energies (10 atoms, 108 k-points, bands at 159 k-points): 14 s on 16 vCPUs (AMD EPYC).", "Our DFT code, r²SCAN single point with band energies, 4 runs (10 atoms): from 14 s (108 k-points, bands at 20 k-points) to 19 s (96 k-points, bands at 4 k-points) on 4 vCPUs (AMD EPYC), summing to 66 s.", "Our DFT code, HSE06 single point with band energies (10 atoms, 81 k-points, bands at 10 k-points): 3.9 min on 16 vCPUs (AMD EPYC).", "Our DFT code, r²SCAN DFPT Γ-point phonons, permittivity and Born charges with their ground state (10 atoms, 108 k-points, 525-point k-mesh for the density and further k-points of its own for the field's response): 4.3 min on 16 vCPUs (AMD EPYC).", "Our DFT code, r²SCAN DFPT Γ-point phonons with their ground state (10 atoms, 432 k-points): 2.0 min on 16 vCPUs (AMD EPYC).", "pydefect, finite-size charge corrections, 12 runs: 2 to 4 s each on 4 vCPUs, summing to 38 s.", "Its runs, timed or not, include those on the perfect crystal, and the semilocal search for the defect's structures."]}}